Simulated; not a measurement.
{"material": "TaNi₂Ga on c-BN(001)", "family": "contacts to nitride semiconductors", "design": {"semiconductor": "c-BN", "face": "(001)", "contact": "TaNi2Ga"}, "name": "TaNi₂Ga on c-BN(001)", "semiconductor": "c-BN", "semiconductor_face": "(001)", "contact": "TaNi2Ga", "contact_structure": "relaxed from COD 1522471", "contact_space_group": "Fm-3m", "spin": "none, so any magnetic order is left out", "terminating_element": null, "segregated_element": null, "method": "Periodic cells of alternating semiconductor and contact, each with two interfaces and its own orientation of the contact, which takes the strain. The learned potential PET-MAD chose each cell's endings and arrangement. Our DFT code then relaxed all but the semiconductor's middle in r²SCAN (PAW, 480 eV). A barrier joins r²SCAN's Fermi level to the bulk's HSE06 band edges through the electrostatic potential in that middle, with spin–orbit coupling in the valence edge. It and the interface energy are means of the cell's two interfaces. The interface energy is against the bulk semiconductor and the strained contact, whose strain energy is the learned potential's, at the chemical potentials given, which are in the middle of any range that is left free, and against the pure element for any added atoms. That with no reservoir has each cell at the potentials that favour it least, of those that the two crystals allow. A relaxation has settled once its forces are under 0.12 eV/Å and the next step promises under 0.03 eV, or once they are under 0.35 eV/Å and two steps have gained under 0.03 eV.", "check_against_measurements": {"summary": "This method failed its comparison with measurements on such contacts. Against published electron barriers of 13 contacts on GaN and AlN, it was 1.16 eV off (root mean square), though studies of n-type and p-type layers differ by more than that among themselves. Within one study, the difference between two contacts was 1.00 eV off, which is worse than the 0.42 eV of predicting none. AlGaN₂, BN, most compounds and interface energies are unchecked. That comparison came before the search was made to favour stoichiometric faces, and a rerun of most of its cases was still worse than predicting none. The calculated gaps of GaN and AlN are 3.15 and 5.61 eV, against a measured 3.43 (Liu et al., MRS Proceedings) and 6.02 (Physical Review B 82, 075208, 2010). So these values are this method's, and aren't known to be a real contact's.", "properties": {}}, "notes": ["with one cell, the barrier is that of the arrangement found, and another search could give a different one", "every interface is clean and at 0 K; the search lets the outer 3 to 4 Å of each crystal mix, which for a reactive metal can take up most or all of the contact, as that may be only 11 Å thick", "the search is short and can miss the lowest arrangement, and the barriers have no image lowering or band bending", "the k-mesh is shifted to leave out the zone's centre, so states at a band's very edge aren't sampled; a negative barrier means that the Fermi level lies in the band, and its size is rough", "VASP supplied the band edges' small steps from the k-mesh to the true extrema, and the spin–orbit shift", "in choosing the cells, any more or less N than a stoichiometric face has was priced at whichever end of the semiconductor's range of chemical potentials favours it least"], "electron_barrier_eV": 2.8, "hole_barrier_eV": 2.99, "hse06_band_gap_eV": 5.78, "interface_energy_J_per_m2": 4.41, "interface_energy_with_no_reservoir_J_per_m2": 4.85, "values_are": "means over the cells", "cells_without_a_result": 0, "barrier_standard_error_eV": 0.27, "barrier_standard_error_is": "from the 0.27 eV by which such a contact's cells usually scatter", "chemical_potentials_against_the_elements_eV": {"B": -1.32, "N": -1.32, "Ta": -0.49, "Ni": -0.25, "Ga": -0.49}, "cells": [{"contact_face": "(100)", "contact_strains_percent": [-3.5, -3.5], "area_angstrom2": 32.6, "formula": "B50Ga10N51Ni18Ta10", "electron_barrier_eV": 2.8, "hole_barrier_eV": 2.99, "interface_energy_J_per_m2": 4.41, "k_mesh": [6, 6, 1], "largest_force_eV_per_angstrom": 0.279, "relaxation_settled": true, "thickest_mixed_layer_angstrom": 0.0, "contact_atoms": 38, "contact_atoms_over_3.6_angstrom_from_the_semiconductors": 24, "structure_from_the_learned_potential": {"lattice_angstrom": [[2.555, 5.11, 0.0], [-5.11, 2.555, 0.0], [1.615, 0.437, 33.983]], "species": ["Ga", "Ga", "Ta", "Ta", "Ni", "Ni", "Ni", "Ni", "Ta", "Ga", "Ga", "Ta", "Ni", "N", "N", "N", "B", "B", "B", "B", "B", "N", "N", "N", "N", "N", "B", "B", "B", "B", "B", "N", "N", "N", "N", "N", "B", "B", "B", "B", "B", "N", "N", "N", "N", "N", "B", "B", "B", "B", "B", "N", "N", "N", "N", "N", "B", "B", "B", "B", "B", "N", "N", "N", "N", "N", "B", "B", "B", "B", "B", "N", "N", "N", "N", "N", "B", "B", "B", "B", "B", "N", "N", "N", "N", "N", "B", "B", "B", "B", "B", "N", "N", "N", "N", "N", "B", "B", "B", "B", "B", "N", "N", "N", "N", "N", "B", "B", "B", "B", "B", "N", "N", "N", "Ni", "Ga", "Ta", "Ga", "Ta", "Ni", "Ni", "Ni", "Ni", "Ta", "Ga", "Ga", "Ta", "Ni", "Ni", "Ni", "Ni", "Ga", "Ga", "Ta", "Ta", "Ni", "Ni", "Ni", "Ni"], "cartesian_positions_angstrom": [[-3.474, 5.15, -14.937], [-2.209, 1.322, -14.818], [-4.741, 2.612, -14.83], [-0.985, 3.88, -14.724], [-0.185, 1.985, -13.307], [-1.658, 5.857, -13.226], [1.126, 4.311, -13.168], [-3.054, 3.479, -12.982], [-2.166, 1.317, -11.946], [-0.911, 3.993, -11.877], [-4.828, 2.526, -11.582], [-3.784, 5.176, -11.133], [-2.512, 3.262, -10.476], [0.056, 1.44, -9.928], [-2.575, 6.339, -9.919], [-2.527, 1.358, -9.928], [-1.26, 6.37, -9.105], [-1.25, 1.323, -9.097], [-3.871, 3.838, -8.985], [-1.524, 3.823, -8.91], [1.493, 3.848, -8.909], [-1.272, 5.095, -8.153], [1.273, 5.122, -8.152], [-3.843, 2.54, -8.106], [-1.259, 2.571, -8.104], [1.289, 2.581, -8.085], [0.008, 5.106, -7.228], [-5.1, 2.569, -7.199], [-2.567, 2.545, -7.202], [0.005, 2.577, -7.192], [-2.545, 5.118, -7.183], [-2.553, 1.271, -6.326], [0.004, 1.288, -6.311], [0.005, 3.846, -6.311], [-2.554, 3.834, -6.32], [-2.544, 6.395, -6.311], [-1.275, 3.84, -5.404], [1.283, 3.835, -5.402], [-1.274, 1.277, -5.409], [-3.826, 3.839, -5.402], [-1.268, 6.39, -5.402], [1.28, 5.111, -4.514], [-1.28, 2.557, -4.517], [1.28, 2.558, -4.506], [-3.827, 2.56, -4.512], [-1.274, 5.114, -4.509], [0.005, 5.109, -3.607], [-2.552, 2.557, -3.606], [-2.549, 5.109, -3.606], [0.003, 0.0, -3.61], [-0.001, 2.556, -3.611], [0.0, 6.387, -2.71], [-2.555, 3.832, -2.71], [-2.555, 6.387, -2.71], [0.0, 1.278, -2.71], [0.0, 3.832, -2.71], [1.278, 3.832, -1.807], [-1.278, 1.278, -1.807], [-1.278, 3.832, -1.807], [-1.278, 6.387, -1.807], [-3.832, 3.832, -1.807], [1.278, 5.11, -0.903], [-1.278, 2.555, -0.903], [-1.278, 5.11, -0.903], [-3.832, 2.555, -0.903], [-3.832, 5.11, -0.903], [-2.555, 5.11, 0.0], [0.0, 0.0, 0.0], [0.0, 2.555, 0.0], [0.0, 5.11, 0.0], [-2.555, 2.555, 0.0], [-2.555, 6.387, 0.903], [0.0, 1.278, 0.903], [0.0, 3.832, 0.903], [0.0, 6.387, 0.903], [-2.555, 3.832, 0.903], [-1.278, 3.832, 1.807], [-1.278, 6.387, 1.807], [-3.832, 3.832, 1.807], [1.278, 3.832, 1.807], [-1.278, 1.278, 1.807], [-1.278, 5.11, 2.71], [-3.832, 2.555, 2.71], [-3.832, 5.11, 2.71], [1.278, 5.11, 2.71], [-1.278, 2.555, 2.71], [-0.001, 2.546, 3.606], [-0.001, 5.109, 3.597], [-2.554, 2.556, 3.605], [-2.552, 5.103, 3.609], [0.002, -0.006, 3.598], [-2.555, 1.273, 4.502], [0.004, 1.264, 4.512], [-2.545, 3.832, 4.517], [-2.556, 6.388, 4.513], [0.004, 3.828, 4.506], [-1.273, 6.399, 5.391], [-1.279, 1.259, 5.384], [-1.271, 3.823, 5.405], [1.272, 3.833, 5.409], [-3.817, 3.813, 5.406], [-1.272, 2.538, 6.312], [1.272, 5.105, 6.304], [-3.807, 2.549, 6.322], [-1.277, 5.108, 6.318], [1.282, 2.544, 6.325], [-0.001, 5.214, 7.178], [-2.532, 2.438, 7.195], [0.012, 2.419, 7.198], [-2.564, 5.234, 7.196], [0.005, -0.004, 7.24], [0.114, 1.228, 8.084], [-2.671, 6.427, 8.077], [-0.003, 6.37, 8.118], [-1.278, 3.848, 8.417], [-3.379, 3.588, 9.59], [-1.082, 1.759, 9.639], [0.826, 4.031, 9.573], [-1.492, 5.944, 9.673], [-1.183, 3.846, 11.162], [2.444, 5.07, 11.193], [-3.816, 5.098, 11.318], [0.126, 6.087, 11.565], [-3.146, 3.054, 12.663], [-1.901, 5.612, 12.834], [-0.566, 1.819, 12.856], [0.691, 4.292, 13.006], [-2.362, 7.548, 14.377], [-1.38, 3.64, 14.42], [-0.011, 6.362, 14.374], [-3.723, 4.819, 14.428], [-3.159, 3.034, 16.132], [0.682, 4.317, 15.911], [-0.594, 1.739, 15.954], [-1.869, 5.608, 15.994], [-3.855, 5.053, 17.58], [0.118, 6.175, 17.576], [-1.14, 3.644, 17.547], [-2.629, 7.513, 17.625]]}, "structure_relaxed_in_r2scan": {"lattice_angstrom": [[2.555, 5.11, 0.0], [-5.11, 2.555, 0.0], [1.505, 0.489, 34.118]], "species": ["Ga", "Ga", "Ta", "Ta", "Ni", "Ni", "Ni", "Ni", "Ta", "Ga", "Ga", "Ta", "Ni", "N", "N", "N", "B", "B", "B", "B", "B", "N", "N", "N", "N", "N", "B", "B", "B", "B", "B", "N", "N", "N", "N", "N", "B", "B", "B", "B", "B", "N", "N", "N", "N", "N", "B", "B", "B", "B", "B", "N", "N", "N", "N", "N", "B", "B", "B", "B", "B", "N", "N", "N", "N", "N", "B", "B", "B", "B", "B", "N", "N", "N", "N", "N", "B", "B", "B", "B", "B", "N", "N", "N", "N", "N", "B", "B", "B", "B", "B", "N", "N", "N", "N", "N", "B", "B", "B", "B", "B", "N", "N", "N", "N", "N", "B", "B", "B", "B", "B", "N", "N", "N", "Ni", "Ga", "Ta", "Ga", "Ta", "Ni", "Ni", "Ni", "Ni", "Ta", "Ga", "Ga", "Ta", "Ni", "Ni", "Ni", "Ni", "Ga", "Ga", "Ta", "Ta", "Ni", "Ni", "Ni", "Ni"], "cartesian_positions_angstrom": [[-3.356, 5.158, -14.876], [-2.101, 1.354, -14.789], [-4.667, 2.64, -14.812], [-0.856, 3.881, -14.81], [-0.081, 2.031, -13.274], [-1.466, 5.863, -13.282], [1.134, 4.363, -13.221], [-2.982, 3.359, -13.028], [-1.976, 1.27, -11.83], [-0.886, 4.02, -11.88], [-4.736, 2.376, -11.644], [-3.831, 5.096, -11.157], [-2.507, 3.281, -10.492], [0.05, 1.44, -9.924], [-2.583, 6.347, -9.936], [-2.523, 1.335, -9.905], [-1.267, 6.357, -9.114], [-1.251, 1.322, -9.088], [-3.847, 3.822, -9.0], [-1.485, 3.81, -8.955], [1.488, 3.858, -8.931], [-1.277, 5.082, -8.164], [1.281, 5.118, -8.15], [-3.838, 2.536, -8.118], [-1.265, 2.568, -8.108], [1.286, 2.577, -8.097], [0.002, 5.103, -7.25], [-5.091, 2.555, -7.224], [-2.565, 2.539, -7.217], [0.006, 2.573, -7.212], [-2.551, 5.113, -7.204], [-2.553, 1.265, -6.324], [0.001, 1.275, -6.322], [0.006, 3.845, -6.318], [-2.555, 3.832, -6.316], [-2.548, 6.39, -6.309], [-1.274, 3.833, -5.419], [1.279, 3.831, -5.412], [-1.272, 1.279, -5.42], [-3.833, 3.834, -5.416], [-1.271, 6.385, -5.416], [1.281, 5.111, -4.516], [-1.28, 2.557, -4.513], [1.28, 2.552, -4.508], [-3.831, 2.554, -4.515], [-1.275, 5.108, -4.513], [0.003, 5.11, -3.614], [-2.556, 2.555, -3.612], [-2.55, 5.11, -3.611], [0.002, 0.0, -3.613], [0.0, 2.554, -3.613], [0.0, 6.387, -2.71], [-2.555, 3.832, -2.71], [-2.555, 6.387, -2.71], [0.0, 1.278, -2.71], [0.0, 3.832, -2.71], [1.278, 3.832, -1.807], [-1.278, 1.278, -1.807], [-1.278, 3.832, -1.807], [-1.278, 6.387, -1.807], [-3.832, 3.832, -1.807], [1.278, 5.11, -0.903], [-1.278, 2.555, -0.903], [-1.278, 5.11, -0.903], [-3.832, 2.555, -0.903], [-3.832, 5.11, -0.903], [-2.555, 5.11, 0.0], [0.0, 0.0, 0.0], [0.0, 2.555, 0.0], [0.0, 5.11, 0.0], [-2.555, 2.555, 0.0], [-2.555, 6.387, 0.903], [0.0, 1.278, 0.903], [0.0, 3.832, 0.903], [0.0, 6.387, 0.903], [-2.555, 3.832, 0.903], [-1.278, 3.832, 1.807], [-1.278, 6.387, 1.807], [-3.832, 3.832, 1.807], [1.278, 3.832, 1.807], [-1.278, 1.278, 1.807], [-1.278, 5.11, 2.71], [-3.832, 2.555, 2.71], [-3.832, 5.11, 2.71], [1.278, 5.11, 2.71], [-1.278, 2.555, 2.71], [0.001, 2.556, 3.615], [-0.002, 5.11, 3.607], [-2.554, 2.555, 3.608], [-2.555, 5.112, 3.617], [0.0, 0.002, 3.613], [-2.554, 1.277, 4.505], [0.004, 1.275, 4.519], [-2.557, 3.832, 4.516], [-2.559, 6.394, 4.521], [-0.002, 3.834, 4.515], [-1.274, 6.406, 5.401], [-1.279, 1.262, 5.399], [-1.279, 3.834, 5.412], [1.267, 3.84, 5.43], [-3.826, 3.827, 5.434], [-1.267, 2.542, 6.305], [1.258, 5.112, 6.322], [-3.815, 2.552, 6.328], [-1.29, 5.122, 6.316], [1.275, 2.558, 6.342], [-0.014, 5.208, 7.202], [-2.532, 2.469, 7.208], [0.006, 2.45, 7.222], [-2.572, 5.218, 7.224], [-0.001, 0.006, 7.272], [0.108, 1.256, 8.096], [-2.671, 6.418, 8.092], [-0.003, 6.383, 8.149], [-1.282, 3.864, 8.406], [-3.406, 3.598, 9.626], [-1.099, 1.778, 9.671], [0.814, 4.052, 9.609], [-1.517, 5.964, 9.713], [-1.198, 3.869, 11.307], [2.436, 5.104, 11.251], [-3.817, 5.117, 11.349], [0.081, 6.212, 11.604], [-3.195, 3.137, 12.866], [-1.91, 5.675, 12.961], [-0.584, 1.868, 12.957], [0.694, 4.353, 13.044], [-2.456, 7.601, 14.545], [-1.325, 3.727, 14.533], [0.021, 6.368, 14.486], [-3.76, 4.953, 14.589], [-3.165, 3.094, 16.184], [0.668, 4.385, 16.084], [-0.616, 1.82, 16.116], [-1.871, 5.668, 16.125], [-3.815, 5.06, 17.698], [0.096, 6.287, 17.733], [-1.228, 3.721, 17.679], [-2.572, 7.577, 17.73]]}}], "notes_on_the_results": {"notes": ["the search could add or remove atoms at the chemical potentials given, as if from a reservoir, and the interface energy includes what that gained; had the two crystals been their only source, with pure elements left over, the same cells would give 4.85 J/m², or less if those elements reacted in turn"]}, "run_times": ["structure search with the learned potential PET-MAD (139 atoms): 1,097 s on 16 vCPUs (AMD EPYC).", "r²SCAN relaxation in our DFT code (139 atoms): 309 s on 16 vCPUs (Intel Xeon).", "r²SCAN single point in our DFT code (139 atoms): 1,084 s on 16 vCPUs (Intel Xeon)."]}